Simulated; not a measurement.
{"formula": "MnNi14Sb", "space_group": "P4/mmm", "property": "magnetocrystalline anisotropy and orbital moments", "method": {"name": "r²SCAN with spin–orbit coupling, in the projected form, by second variation, summed by tetrahedra", "program": "dft", "known_error": "On 20 ferromagnetic metals in our tests, given their measured structures and orders, it had the measured easy direction for 16 and the anisotropy constant within a factor of two for 10, but another order can reverse its sign. r²SCAN has no unique form for spins that can tilt. On 60 random magnets with small cells, in the DFT code but with smearing, older PAW data and coarser k-meshes, the spin–orbit part in its multicollinear form, which we trust less, differed from the projected form's by a median of 21%, and had the other sign for 6. In the projected form, second variation came within 10% of self-consistent runs for 56 of the 58 of those that had both."}, "notes": ["The anisotropy field is 2K/M, the magnetic hardness is √(K/μ₀M²), and the bound on the energy product is for a coercivity as large as that field.", "The anisotropy is for 0 K, and includes the dipolar energy. We haven't tested the orbital moments against measurements.", "An element's sites are numbered as they come in the structure.", "The remaining notes are on the crystal's structure and ground state.", "r²SCAN can give a metal moments that are too large, or that the real one lacks, and can choose the wrong order."], "caution": "Some of these results are doubtful; see the notes after them.", "structure": {"cell": {"a": 5.031, "c": 7.102}, "sites": [["Mn", "1a", 0, 0, 0], ["Ni", "1b", 0, 0, 0.5], ["Ni", "1d", 0.5, 0.5, 0.5], ["Ni", "2e", 0, 0.5, 0.5], ["Ni", "2f", 0, 0.5, 0], ["Ni", "8r", 0.2465, 0.2465, 0.2619], ["Sb", "1c", 0.5, 0.5, 0]], "relaxed_in": "r²SCAN", "starting_structure": "a calculated one from the Alexandria database"}, "values": {"anisotropy_constant_MJ_per_m3": 0.089, "anisotropy_energy_meV_per_magnetic_atom": 0.0077, "easy_axis": "c", "direction_is_clear_of_the_k_point_error": true, "anisotropy_field_T": 0.28, "magnetic_hardness_parameter": 0.42, "bound_on_the_energy_product_kJ_per_m3": 114, "spin_magnetisation_T": 0.79, "orbital_moments_μB": {"spins along c": {"Mn": 0.015, "Ni1": 0.067, "Ni2": 0.076, "Ni3": 0.048, "Ni4": 0.017, "Ni5": 0.045}, "spins along a": {"Mn": 0.018, "Ni1": 0.067, "Ni2": 0.079, "Ni3": 0.05, "Ni4": 0.025, "Ni5": 0.04}}}, "ground_state": {"method": "r²SCAN", "program": "dft", "energy_above_hull_meV_per_atom": 42, "magnetic_order": "ferromagnetic"}, "notes_on_the_results": {"notes": ["Spin–orbit coupling is added to the collinear state by second variation. In r²SCAN the spin moments within atomic spheres are Mn 3.64, Ni1 0.77, Ni2 0.84, Ni3 0.82, Ni4 0.41, Ni5 0.66 μB. The magnetic atoms are taken to be those of Mn, Ni1, Ni2, Ni3 and Ni5.", "The easy axis is c. Spins at right angles to it, along a, cost 0.0077 meV per magnetic atom more, so K = 0.089 MJ/m³, to within about 0.041 from the k-points and how they are summed.", "In meV per magnetic atom, the energy along a less that along c is made of −0.0010 from spin–orbit coupling in second variation with smearing, +0.0071 from removing the smearing and +0.0016 from the dipolar fields between the atoms (without a sample's shape). Half the change in each element's spin–orbit energy is Mn −0.0046, Ni −0.0050, Sb +0.0088. That splits what two elements cause together equally between them, and would add up to the first part if second order were exact. The shares leave out what removing the smearing adds, so they are at best a rough guide to which element causes the anisotropy.", "Orbital moments are means over a site's atoms, projected on orthogonalised (Löwdin) atomic orbitals, in second variation, and positive where parallel to the atom's spin.", "The elements' parts nearly cancel, so second variation may be far off a self-consistent result.", "The dipolar part is summed over the spin density of the run without spin–orbit coupling. It leaves out each atom's field on itself, taking an atom to be all the points that lie nearest to it. With touching spheres as the atoms, it would be +0.0015 meV per magnetic atom, in place of +0.0016.", "In its projected form, r²SCAN sees the spin density only along the direction that is being tested, so a tilt of the spins away from that direction has no exchange field.", "By the DFT code's own check, the state without spin–orbit coupling may be unstable. No lower one was sought, and it could have another anisotropy.", "The finest k-mesh has 1,728 points. The directions' energies are summed on it by tetrahedra, which have no smearing but converge more slowly with the k-mesh. The density, the spin and orbital moments and the elements' shares have a Gaussian smearing of 0.1 eV. The PAW data and the cutoff, of 528 eV, are the defaults of the DFT code."]}, "run_times": {"this_property": ["r²SCAN single point (16 atoms, 216 k-points, spin-polarised): 20 s on 8 vCPUs (Intel Xeon).", "NumPy and SciPy, dipolar sum over the spin density: 5 s on 8 vCPUs (Intel Xeon).", "r²SCAN single point with force-theorem magnetic anisotropy, continued from the converged state (16 atoms, 216 k-points, 1,728-point k-mesh for the non-self-consistent bands, spin-polarised): 3.5 min on 8 vCPUs (Intel Xeon).", "Together these used 32 vCPU-minutes."]}}